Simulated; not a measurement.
{"molecule": "V(SiH3)3", "what": "How tris(silyl)vanadium ionises, takes up an electron and breaks into ions, in the gas", "formula": "H9Si3V", "ligands": {"SiH3": "silyl"}, "about": "Each species is calculated as one molecule in vacuum, in its lowest form found. Molecules are chosen to fill series, and some have never been made.", "note": "V(SiH3)3 has 2 further V–H contacts at a bonding distance (1.96, 1.99 Å).", "series": ["The ions of M(SiH3)3, in the gas", "The ions of VX3, in the gas", "Ions by the loss of SiH3 from M(SiH3)3, in the gas", "Ions by the loss of X from VX3, in the gas"], "method": {"program": "PySCF 2.15.1, with density fitting. Our own code converges most of its orbitals, by direct minimisation, moves the atoms, and does some of its sums in a faster order.", "structures": "Relaxed in ωB97X-D3(BJ) and def2-TZVP (def2-SVP on C and H past 12 atoms), with core potentials beyond Kr, and with diffuse s and p functions for an anion. Differences of its forces gave the harmonic vibrations. Hirshfeld's charges and spins rest on spherical, spin-restricted Hartree–Fock atoms in their ground configurations, with fractional fillings.", "search": "A neutral's shapes, conformers and spins were searched with the learned potential OrbMol-v2, and then with DFT. Each ion was relaxed in its likely spins, first in def2-SVP, from the neutral's structure, from forms that the potential proposed and, with up to 8 atoms, from stretched and bent ones. It's the lowest form that any start reached, even if its bonds changed. Other isomers weren't searched for, and may lie lower. For V(SiH3)3⁻, a low form with other bonds that the search had passed over was then tried in ωB97M-V. Whatever its spin, such a further form is given only if, with the shared terms, it's over 0.05 eV below the first in ωB97M-V, and below it in another functional too.", "energies": "Differences of single points on those structures, with all electrons and scalar relativity (X2C), in x2c-TZVPPall with diffuse s, p and d functions (on H, x2c-TZVPall with a diffuse s). Each electronic state is the lowest found in ωB97X-D3(BJ), and the other methods start from it. Open shells are unrestricted, and so is a singlet where that was found to lower it. The main method is ωB97M-V, whose VV10 term is added after convergence, and B2GP-PLYP is a double hybrid. Each species has the spin that is lowest in ωB97M-V, unless all three other functionals put another lower. PBE0, and r²SCAN more so, tend to spread a hole or an extra electron too widely, which makes such ions too stable. An anion counts only if it holds its electron, in ωB97M-V and at its own structure, since the energy of one that doesn't depends on the basis.", "CCSD(T)": "On BHandHLYP's determinant of the same state, in x2c-QZVPPall with diffuse s to f functions (on H, x2c-TZVPPall with diffuse s and p). The empty orbitals are cut to the natural ones with fillings over about 10⁻⁴, and MP2 adds the rest. The valence is correlated, with the outer core of groups 1 to 12 and the filled d shell of groups 13 and 14. It isn't extrapolated to a complete basis.", "shared_terms": "Every method's value includes the same spin–orbit shift, from two-component X2C with Boettger's screening, in a split-valence basis, with 30% exact and 70% non-collinear Slater exchange, whose spin part is scaled where a transition metal's spin would otherwise change. In tests that scaling itself lowered a state by up to 0.14 eV (2% of an ionisation energy), and which states had it isn't recorded. The shift can also miss much of a degenerate level's lowering, which matters most in small radicals of heavy metals. Adiabatic values and thresholds are for 0 K, with the same unscaled zero-point energies. Vertical ones have none. An affinity is positive where the anion lies below the neutral.", "neutrals_whose_search_was_refined_in_PBE0-D3(BJ)_in_dft": ["V(SiH3)3", "SiH3"]}, "checks_against_measurements": ["On 24 measured vertical ionisation energies of transition metals' compounds (d⁰ and d¹⁰ halides and oxides, metallocenes and two carbonyls), ωB97M-V is off by a mean of 0.22 eV (2.3%), which passes the limit of 5% that was set beforehand, as do its trends. It had no case like this one, so this counts as unchecked.", "On 23 measured adiabatic ionisation energies of transition metals' compounds (small oxides, carbonyls, Cp compounds and three monofluorides), ωB97M-V is off by a mean of 0.22 eV (2.9%), which passes the limit of 5% that was set beforehand, as do its trends. It had no case like this one, so this counts as unchecked.", "On 36 measured adiabatic electron affinities of transition metals' compounds (mostly oxides and carbonyls, with only two halides), ωB97M-V is off by a mean of 0.20 eV (9.8%), which passes the limit of 12% that was set beforehand, as do its trends. It had no case like this one, so this counts as unchecked.", "On 14 measured vertical detachment energies (two thirds of them of metal halides' closed-shell anions), ωB97M-V is off by a mean of 0.13 eV (2.7%), but that is too few to judge. It gave no value for 1 more. Its mean signed error is -2.0%, and its largest is 0.22 eV. Its differences between related molecules are 17% off, and 5 of the 5 that are clearly not zero have the right sign. The other methods' mean errors are PBE0-D3(BJ) 11.1% on 14, r²SCAN-D4 15.0% on 14, B2GP-PLYP-D3(BJ) 5.4% on 14, CCSD(T) 1.2% on 14.", "On 16 measured thresholds of dissociative ionisation (of halomethanes, three hydrides and three carbonyls), ωB97M-V is off by a mean of 0.25 eV (2.1%), which passes the limit of 3% that was set beforehand, as do its trends. It had no case like this one, so this counts as unchecked.", "Vertical affinities and the other thresholds have no check of their own."], "check_of_the_search": "120 of these molecules, of up to 25 atoms, were drawn at random and calculated again from other starts, with twice the search. Of 63 main-group ones, 59 kept their ionisation energies and adiabatic affinity within 0.05 eV (about 0.5% of an ionisation energy), and in 1 a value changed by over 0.2 eV or only one search found the ion. Of 57 with a transition metal, 54 kept their ionisation energies and adiabatic affinity within 0.05 eV (about 0.5% of an ionisation energy), and in none a value changed by over 0.2 eV or only one search found the ion.", "check_in_a_second_code": "Psi4 1.11 repeated ωB97M-V's single points for 56 small molecules drawn at random, from its own first guess and with no search for the electronic state. Of 99 adiabatic ionisation energies and affinities, 88 agree within 0.02 eV (about 0.2% of an ionisation energy, or 1% of an affinity), and 9 differ by over 0.1 eV. In 8 of those Psi4's total energies are the higher, as they would be if it stopped in a higher state. The median difference is 0.3 meV. ", "doubts": ["Some of these results are doubtful; see the notes after them."], "ionisation": {"vertical_ionisation_energy": {"eV": {"ωB97M-V": 7.17, "PBE0-D3(BJ)": 7.01, "r²SCAN-D4": 7.06, "B2GP-PLYP-D3(BJ)": 7.12, "CCSD(T)": 7.23}, "agreement": "They agree on its sign, and span 0.22 eV (3% of ωB97M-V's).", "of_which_eV": {"spin–orbit": 0.0}}, "adiabatic_ionisation_energy": {"the_ion_is": "rearranged", "eV": {"ωB97M-V": 5.68, "PBE0-D3(BJ)": 5.63, "r²SCAN-D4": 5.85, "B2GP-PLYP-D3(BJ)": 5.64, "CCSD(T)": 5.89}, "agreement": "They agree on its sign, and span 0.26 eV (5% of ωB97M-V's).", "of_which_eV": {"zero-point": 0.11, "spin–orbit": 0.0}}, "the_ion's_relaxation_from_the_neutral's_structure_in_ωB97M-V_eV": -1.6, "the_orbital_that_is_emptied_in_ωB97M-V": {"percent_on": {"V 3d": 61, "Si 3p": 21, "H 1s": 11, "Si 3s": 6}, "rms_radius_Å": 1.7, "without_that_electron_it_is_a": "quartet"}, "notes": ["V(SiH3)3⁺ has 1 new Si–Si contact at a bonding distance (2.34 Å).", "A spectrum is unlikely to show the adiabatic value, since that form is so unlike the neutral, and a barrier may lie between them."]}, "attachment": {"vertical_electron_affinity": {"eV": {"ωB97M-V": 1.0, "PBE0-D3(BJ)": 1.13, "r²SCAN-D4": 1.24, "B2GP-PLYP-D3(BJ)": 0.96, "CCSD(T)": 1.18}, "agreement": "They agree on its sign, and span 0.28 eV (28% of ωB97M-V's).", "of_which_eV": {"spin–orbit": 0.0}}, "adiabatic_electron_affinity": {"the_ion_is": "rearranged", "eV": {"ωB97M-V": 2.74, "PBE0-D3(BJ)": 2.63, "r²SCAN-D4": 2.43, "B2GP-PLYP-D3(BJ)": 2.57, "CCSD(T)": 2.53}, "agreement": "They agree on its sign, and span 0.31 eV (11% of ωB97M-V's).", "of_which_eV": {"zero-point": 0.1, "spin–orbit": 0.0}}, "anion's_vertical_detachment_energy": {"the_ion_is": "rearranged", "eV": {"ωB97M-V": 3.39, "PBE0-D3(BJ)": 3.19, "r²SCAN-D4": 3.0, "B2GP-PLYP-D3(BJ)": 3.31, "CCSD(T)": 3.3}, "agreement": "They agree on its sign, and span 0.39 eV (12% of ωB97M-V's).", "of_which_eV": {"spin–orbit": 0.0}}, "the_ion's_relaxation_from_the_neutral's_structure_in_ωB97M-V_eV": -1.64, "the_extra_electron's_orbital_in_the_relaxed_anion_in_ωB97M-V": {"percent_on": {"V 3d": 73, "Si 3p": 15, "H 1s": 5, "Si 3s": 4}, "rms_radius_Å": 1.6, "without_that_electron_it_is_a": "triplet"}, "notes": ["V(SiH3)3⁻ has 2 stretched or broken V–H bonds (3.44, 3.55 Å).", "A spectrum is unlikely to show the adiabatic value, since that form is so unlike the neutral, and a barrier may lie between them.", "In ωB97M-V a quartet form of V(SiH3)3⁻ with the neutral's bonds lies 0.14 eV higher at 0 K, and gives an affinity of 2.60 eV."]}, "breaking": {"a_threshold_is": "The least energy that an electron has to bring, for two parts at rest in their lowest forms. An ion can appear later than that, since no barrier or rate of breaking is calculated, and attachment happens only at the molecule's resonances, which aren't calculated either. A negative threshold means that the step gives out energy. To break a bond into neutrals or an ion pair, an electron usually has to excite the molecule first, which can take several eV more than the energy given. Only the breaks that are listed were calculated, and another, such as one within a ligand or the loss of H2 or HX, may need less.", "breaks": [{"parts": [{"species": "V(SiH3)2", "name": "bis(silyl)vanadium", "spins": {"V(SiH3)2": "quartet", "V(SiH3)2⁺": "quintet", "V(SiH3)2⁻": "quintet"}, "in_ωB97M-V_eV": {"adiabatic ionisation energy, to V(SiH3)2⁺ (rearranged)": 5.89, "adiabatic electron affinity": 1.93}, "notes": ["V(SiH3)2⁺ has 2 new V–H contacts at a bonding distance (1.90 Å) and 1 new Si–Si contact at a bonding distance (2.34 Å).", "In the search's def2-SVP, the lowest form with the neutral's bonds is a quintet 2.3 eV higher, which may not be a minimum."]}, {"species": "SiH3", "name": "silyl radical", "spins": {"SiH3": "doublet", "SiH3⁺": "singlet", "SiH3⁻": "singlet"}, "in_ωB97M-V_eV": {"adiabatic ionisation energy": 7.97, "adiabatic electron affinity": 1.45}}], "thresholds": [{"bond dissociation energy at 0 K": "V(SiH3)3 → V(SiH3)2 + SiH3", "eV": {"ωB97M-V": 1.53, "PBE0-D3(BJ)": 1.53, "r²SCAN-D4": 1.65, "B2GP-PLYP-D3(BJ)": 1.54, "CCSD(T)": 1.76}, "agreement": "They agree on its sign, and span 0.23 eV (15% of ωB97M-V's).", "of_which_eV": {"zero-point": -0.12, "spin–orbit": 0.0}}, {"dissociative ionisation": "e⁻ + V(SiH3)3 → V(SiH3)2⁺ (rearranged) + SiH3 + 2 e⁻", "eV": {"ωB97M-V": 7.42, "PBE0-D3(BJ)": 7.32, "r²SCAN-D4": 7.55, "B2GP-PLYP-D3(BJ)": 7.3, "CCSD(T)": 7.7}, "agreement": "They agree on its sign, and span 0.40 eV (5% of ωB97M-V's).", "of_which_eV": {"zero-point": 0.0, "spin–orbit": 0.0}, "dissociation_energy_of_V(SiH3)3⁺_into_these_in_ωB97M-V_eV": 1.75}, {"dissociative ionisation": "e⁻ + V(SiH3)3 → V(SiH3)2 + SiH3⁺ + 2 e⁻", "eV": {"ωB97M-V": 9.51, "PBE0-D3(BJ)": 9.75, "r²SCAN-D4": 9.99, "B2GP-PLYP-D3(BJ)": 9.56, "CCSD(T)": 9.86}, "agreement": "They agree on its sign, and span 0.48 eV (5% of ωB97M-V's).", "of_which_eV": {"zero-point": -0.09, "spin–orbit": 0.0}, "dissociation_energy_of_V(SiH3)3⁺_into_these_in_ωB97M-V_eV": 3.83}, {"dissociative attachment": "e⁻ + V(SiH3)3 → V(SiH3)2⁻ + SiH3", "eV": {"ωB97M-V": -0.4, "PBE0-D3(BJ)": -0.4, "r²SCAN-D4": -0.24, "B2GP-PLYP-D3(BJ)": -0.35, "CCSD(T)": -0.15}, "agreement": "They agree on its sign, and span 0.25 eV (62% of ωB97M-V's).", "of_which_eV": {"zero-point": -0.17, "spin–orbit": 0.0}, "dissociation_energy_of_V(SiH3)3⁻_into_these_in_ωB97M-V_eV": 2.34}, {"dissociative attachment": "e⁻ + V(SiH3)3 → V(SiH3)2 + SiH3⁻", "eV": {"ωB97M-V": 0.09, "PBE0-D3(BJ)": 0.22, "r²SCAN-D4": 0.38, "B2GP-PLYP-D3(BJ)": 0.3, "CCSD(T)": 0.39}, "agreement": "They agree on its sign, and span 0.30 eV (333% of ωB97M-V's).", "of_which_eV": {"zero-point": -0.17, "spin–orbit": 0.0}, "dissociation_energy_of_V(SiH3)3⁻_into_these_in_ωB97M-V_eV": 2.83}, {"ion pair": "e⁻ + V(SiH3)3 → V(SiH3)2⁺ (rearranged) + SiH3⁻ + e⁻", "eV": {"ωB97M-V": 5.98, "PBE0-D3(BJ)": 6.0, "r²SCAN-D4": 6.28, "B2GP-PLYP-D3(BJ)": 6.05, "CCSD(T)": 6.32}, "agreement": "They agree on its sign, and span 0.34 eV (6% of ωB97M-V's).", "of_which_eV": {"zero-point": -0.06, "spin–orbit": 0.0}}]}], "notes": ["In ωB97M-V the lowest dissociative ionisation here is e⁻ + V(SiH3)3 → V(SiH3)2⁺ (rearranged) + SiH3 + 2 e⁻, at 7.42 eV. It's the lowest in the other methods too.", "Of the thresholds given, the lowest whose ion keeps its own bonds is e⁻ + V(SiH3)3 → V(SiH3)2 + SiH3⁺ + 2 e⁻, at 9.51 eV.", "In ωB97M-V the lowest dissociative attachment here is e⁻ + V(SiH3)3 → V(SiH3)2⁻ + SiH3, at -0.40 eV. It's the lowest in the other methods too."]}, "structures": [{"species": "V(SiH3)3", "spin": "triplet", "⟨S²⟩_in_ωB97M-V": 2.04, "spins_relaxed": ["singlet", "triplet"], "in_ωB97X-D3(BJ)": {"parts": [{"part": "V", "count": 1, "Hirshfeld_charge_e": 0.16, "Hirshfeld_spin": 1.85}, {"part": "SiH3", "count": 1, "distances_Å": {"V–Si": 2.243}, "Hirshfeld_charge_e": 0.02, "Hirshfeld_spin": 0.04}, {"part": "SiH3", "count": 1, "distances_Å": {"V–Si": 2.269}, "Hirshfeld_charge_e": 0.03, "Hirshfeld_spin": 0.05}, {"part": "SiH3", "count": 1, "distances_Å": {"V–Si": 2.498}, "Hirshfeld_charge_e": -0.21, "Hirshfeld_spin": 0.05}], "angles_degrees": {"Si–V–Si": [80, 82, 90]}, "zero_point_energy_eV": 1.988, "atoms_Å": "V 0.000 0.000 0.000; Si -0.647 -0.419 2.106; H 0.017 0.004 3.367; H -1.189 0.866 1.300; H -1.885 -1.149 2.519; Si 0.631 -2.177 0.099; H -0.162 -3.352 -0.371; H 0.879 -1.292 -1.226; H 1.941 -2.686 0.571; Si 2.078 0.667 1.215; H 2.804 -0.410 1.963; H 3.109 1.204 0.258; H 1.909 1.766 2.222"}}, {"species": "V(SiH3)3⁺", "spin": "quartet", "⟨S²⟩_in_ωB97M-V": 3.81, "spins_relaxed": ["doublet", "quartet"], "starts_relaxed": {"by the learned potential": 20, "by DFT": 3}, "in_ωB97X-D3(BJ)": {"parts": [{"part": "V", "count": 1, "Hirshfeld_charge_e": 0.52, "Hirshfeld_spin": 2.83}, {"part": "SiH3", "count": 1, "distances_Å": {"V–Si": 2.733}, "Hirshfeld_charge_e": 0.25, "Hirshfeld_spin": 0.1}, {"part": "SiH3", "count": 1, "distances_Å": {"V–Si": 2.719}, "Hirshfeld_charge_e": 0.25, "Hirshfeld_spin": 0.1}, {"part": "SiH3", "count": 1, "distances_Å": {"V–Si": 2.514}, "Hirshfeld_charge_e": -0.02, "Hirshfeld_spin": -0.03}], "angles_degrees": {"Si–V–Si": [51, 82, 84]}, "zero_point_energy_eV": 2.101, "atoms_Å": "V 0.000 0.000 0.000; Si 0.827 2.255 -1.304; H 1.219 1.437 -0.046; H 2.160 2.527 -1.883; H 0.115 3.449 -0.822; Si -0.382 0.723 -2.593; H -0.270 -0.588 -1.772; H 0.349 0.337 -3.819; H -1.815 0.986 -2.800; Si -2.141 1.282 0.299; H -2.191 1.708 1.728; H -3.269 0.343 0.035; H -2.320 2.483 -0.559"}}, {"species": "V(SiH3)3⁻", "spin": "quartet", "⟨S²⟩_in_ωB97M-V": 3.78, "spins_relaxed": ["doublet", "quartet"], "starts_relaxed": {"by the learned potential": 20, "by DFT": 4}, "in_ωB97X-D3(BJ)": {"parts": [{"part": "V", "count": 1, "Hirshfeld_charge_e": 0.16, "Hirshfeld_spin": 2.83}, {"part": "SiH3", "count": 1, "distances_Å": {"V–Si": 2.626}, "Hirshfeld_charge_e": -0.4, "Hirshfeld_spin": 0.06}, {"part": "SiH3", "count": 1, "distances_Å": {"V–Si": 2.555}, "Hirshfeld_charge_e": -0.36, "Hirshfeld_spin": 0.05}, {"part": "SiH3", "count": 1, "distances_Å": {"V–Si": 2.644}, "Hirshfeld_charge_e": -0.4, "Hirshfeld_spin": 0.06}], "angles_degrees": {"Si–V–Si": [99, 106, 156]}, "zero_point_energy_eV": 1.891, "atoms_Å": "V 0.000 0.000 0.000; Si 1.590 1.854 0.965; H 1.725 1.990 2.471; H 3.043 1.749 0.560; H 1.268 3.278 0.577; Si 0.057 0.692 -2.459; H 1.382 1.162 -3.015; H -0.832 1.882 -2.756; H -0.391 -0.286 -3.522; Si -1.598 -2.102 0.122; H -2.993 -1.924 -0.432; H -1.907 -2.681 1.491; H -1.138 -3.342 -0.611"}}], "notes_on_the_results": {"doubts": ["CCSD(T) is unsure, since its triples move it by 0.72 eV for e⁻ + V(SiH3)3 → V(SiH3)2⁺ (rearranged) + SiH3 + 2 e⁻ (and over 0.6 eV for 3 more thresholds).", "In the reference determinant of B2GP-PLYP-D3(BJ), V(SiH3)3 is a mixture of spins (⟨S²⟩ is 2.18, against 2.00 for a pure triplet), which makes B2GP-PLYP-D3(BJ) less sure.", "In ωB97M-V, V(SiH3)3 at the anion's structure is a mixture of spins (⟨S²⟩ is 2.20, against 2.00 for a pure triplet), and no energy is corrected for that."]}, "run_times": ["ωB97X-D3(BJ) relaxations of a neutral species, with its vibrations, and its single points in four functionals and with spin–orbit coupling, and its ions at that structure, its Hartree–Fock orbitals and its dipole in small fields, in PySCF, 3 runs (4 to 13 atoms): 38 to 2,765 s each on 4 vCPUs (AMD EPYC, Intel Xeon).", "CCSD(T) in a quadruple-zeta basis, in PySCF, 6 runs (13 atoms): 457 to 1,882 s each on 16 vCPUs (AMD EPYC, Intel Xeon).", "search over the ions' shapes, conformers and spins, with the learned potential OrbMol-v2, 3 runs (4 to 13 atoms): 14 to 52 s each on 4 vCPUs (AMD EPYC).", "ωB97X-D3(BJ) relaxations of a cation, with its vibrations, and its single points in four functionals and with spin–orbit coupling, in PySCF, 3 runs (4 to 13 atoms): 35 to 997 s each on 4 vCPUs (AMD EPYC).", "ωB97X-D3(BJ) relaxations of an anion, with its vibrations, and its single points in four functionals and with spin–orbit coupling, in PySCF, 4 runs (4 to 13 atoms): 55 to 1,286 s each on 4 vCPUs (AMD EPYC).", "search over shapes, conformers and spins, with the learned potential OrbMol-v2 (9 atoms): 13 s on 4 vCPUs (AMD EPYC).", "CCSD(T) in a quadruple-zeta basis, in PySCF, 6 runs (9 atoms): 275 to 535 s each on 8 vCPUs (AMD EPYC).", "CCSD(T) in a quadruple-zeta basis, in PySCF, 3 runs (4 atoms): 8 to 25 s each on 4 vCPUs (AMD EPYC)."]}